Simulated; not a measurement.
{"formula": "Sr2Au3Al4Sb", "space_group": "P-4m2", "property": "relaxed structure and formation energy", "method": {"name": "r²SCAN", "program": "our DFT code", "known_error": "On alloys and other crystals with few anions or none in our tests, it missed measured formation enthalpies by 0.05 eV per atom and volumes by 1.5% on average. Its competing phases and elements may have used any of our builds. Put on one zero, their energies agreed within 0.13 meV per atom in nine of ten, but about one magnetic run in fifty ended in another state."}, "notes": ["A learned potential took the relaxation's first steps, and DFT finished it. No distortion of lower symmetry was looked for, except any that an order of spins or orbitals brings, so the crystal may be unstable against one.", "The values with spin–orbit coupling rest on a further run, with no atom moved. All the others leave it out. In our tests on six compounds, our DFT code and VASP differed by 0.01 eV per atom on average in the coupling's effect on the formation energy.", "The hull is built from a list of measured and predicted phases of these elements, in the same method. Most of those were relaxed by a learned potential and then loosely by DFT, which in a few left the potential's cell as it was.", "In our tests the cohesive energies of 22 transition metals missed by 0.4 eV per atom on average, and a compound carries its elements' errors in proportion.", "The states at the Fermi level are averaged over about 0.1 eV.", "A label such as Au1 counts that element's sites, in the structure's order.", "The formation energy is relative to fcc Sr (ferromagnetic in r²SCAN, unlike the real metal; the moments lower that metal by about 8 meV per Sr atom), fcc Au, fcc Al and rhombohedral Sb.", "Our list of phases has no other structure of this formula, so none was compared."], "values": {"formation_energy_eV_per_atom": -0.616, "energy_above_hull_meV_per_atom": 127, "cohesive_energy_eV_per_atom": 3.69, "band_gap_eV": 0.0, "states_at_fermi_level_per_eV_per_atom": 0.4, "unenhanced_sommerfeld_coefficient_mJ_per_K2_per_mol_of_atoms": 0.95, "density_g_per_cm3": 7.47, "volume_Å3_per_atom": 22.14, "magnetic_order": "none", "formation_energy_with_spin_orbit_eV_per_atom": -0.639, "band_gap_with_spin_orbit_eV": 0.0, "states_at_fermi_level_with_spin_orbit_per_eV_per_atom": 0.41, "dimensions_of_bonding": 3, "is_polar": false, "nearest_neighbours_Å": {"Au–Al": 2.51, "Al–Sb": 2.75, "Sr–Al": 3.42}, "neighbours": {"Sr": "8 Al (4 at 3.42 and 4 at 3.47 Å), 6 Au (4 at 3.46 and 2 at 3.57 Å) and 2 Sb at 3.57 Å", "Au1": "4 Al at 2.75 Å, 4 Sb at 3.20 Å and 4 Sr at 3.57 Å [distorted cuboctahedron]", "Au2": "5 Al (1 at 2.51 and 4 at 2.62 Å) and 4 Sr at 3.46 Å", "Al1 and Al2": "4 Au at 2.62 Å, 4 Al at 3.20 Å and 4 Sr at 3.47 Å", "Al3": "3 Au (1 at 2.51 and 2 at 2.75 Å), 2 Sb at 2.75 Å and 4 Sr at 3.42 Å", "Sb": "4 Al at 2.75 Å, 4 Au at 3.20 Å and 4 Sr at 3.57 Å [distorted cuboctahedron]"}, "lowest_mixture_of_other_formulas": [{"formula": "AuAl2", "space_group": "Fm-3m", "share_of_atoms": 0.3, "formation_energy_eV_per_atom": -0.483, "structure_is_from": "the Materials Project"}, {"formula": "SrAu3Al4", "space_group": "P4/mmm", "share_of_atoms": 0.267, "formation_energy_eV_per_atom": -0.62, "structure_is_from": "Alexandria"}, {"formula": "Sr4Sb3", "space_group": "Pbam", "share_of_atoms": 0.233, "formation_energy_eV_per_atom": -1.258, "structure_is_from": "OQMD"}, {"formula": "SrAu3Al2", "space_group": "Pnma", "share_of_atoms": 0.2, "formation_energy_eV_per_atom": -0.698, "structure_is_from": "the Materials Project"}], "energy_above_that_mixture_meV_per_atom": 127}, "structure": {"cell": {"a": 4.528, "c": 10.797}, "sites": [["Sr", "2g", 0, 0.5, 0.2561], ["Au", "1a", 0, 0, 0], ["Au", "2g", 0, 0.5, 0.6223], ["Al", "1c", 0.5, 0.5, 0.5], ["Al", "1d", 0, 0, 0.5], ["Al", "2g", 0, 0.5, 0.8547], ["Sb", "1b", 0.5, 0.5, 0]], "relaxed_in": "r²SCAN", "before_relaxation": {"source": "a calculated one from the Alexandria database", "space_group": "P-4m2", "cell": {"a": 4.589, "c": 10.762}, "sites": [["Sr", "2g", 0, 0.5, 0.2546], ["Au", "1a", 0, 0, 0], ["Au", "2g", 0, 0.5, 0.6213], ["Al", "1c", 0.5, 0.5, 0.5], ["Al", "1d", 0, 0, 0.5], ["Al", "2g", 0, 0.5, 0.857], ["Sb", "1b", 0.5, 0.5, 0]]}}, "notes_on_the_results": {"notes": ["No lower state came from starting with parallel spins."]}, "run_times": {"relaxation_and_ground_state": ["The learned potential PET-MAD, first guess at the structure, which DFT may not use (10 atoms): 15 s on 4 vCPUs (AMD EPYC).", "Our DFT code, r²SCAN single point, 5 runs (10 atoms): from 7 s (144 k-points, light settings) to 21 s (144 k-points, spin-polarised, light settings) on 4 vCPUs, summing to 65 s.", "Our DFT code, r²SCAN relaxation, 2 runs (10 atoms): 13 s (384 k-points, 5 steps) and 26 s (192 k-points, 4 steps) on 16 vCPUs.", "Our DFT code, r²SCAN single point with band energies (10 atoms, 196 k-points, bands at 121 k-points): 12 s on 16 vCPUs (AMD EPYC).", "Our DFT code, r²SCAN single point with density of states (10 atoms, 147 k-points, 1,176-point k-mesh for the density of states): 6 s on 16 vCPUs (AMD EPYC).", "Our DFT code, r²SCAN+SOC single point with density of states (10 atoms, 147 k-points, 1,176-point k-mesh for the density of states): 57 s on 16 vCPUs (Intel Xeon).", "Together these used 36 vCPU-minutes."]}}